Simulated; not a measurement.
{"formula": "Rh8Ir2Pt", "space_group": "C2/m", "property": "plasma frequency and Fermi velocity", "method": {"name": "r²SCAN", "program": "The DFT code and BoltzTraP2 26.3.1", "known_error": "In our tests on 28 metals, its plasma frequencies missed the measured ones by 13% in the median and were mostly too high, most of all in the magnets Fe and FeSn, at 1.7 and 2.6 times the measured."}, "notes": ["The sums over the Fermi surface are at 300 K, without spin–orbit coupling. The plasma frequency is Drude's, unscreened. All electrons are taken to have one mean free path λ, which isn't calculated. Correlations that make electrons heavier are left out."], "caution": "Some of these results are doubtful; see the notes after them.", "structure": {"cell": {"a": 13.781, "b": 3.816, "c": 6.041, "beta": 105.16}, "sites": [["Rh", "4i", 0.0921, 0, 0.4591], ["Rh", "4i", 0.1832, 0, 0.9096], ["Rh", "4i", 0.362, 0, 0.8126], ["Rh", "4i", 0.4527, 0, 0.2745], ["Ir", "4i", 0.2719, 0, 0.3637], ["Pt", "2a", 0, 0, 0]], "relaxed_in": "r²SCAN", "starting_structure": "a calculated one from the Alexandria database"}, "values": {"plasma_frequency_eV": 7.11, "rms_fermi_velocity_1e5_m_per_s": 4.79, "resistivity_times_mean_free_path_1e-16_ohm_m2": 5.09, "lowest_plasma_frequency_eV": 7.06, "highest_plasma_frequency_eV": 7.17, "resistivity_times_mean_free_path_along_best_axis_1e-16_ohm_m2": 5.01, "resistivity_times_mean_free_path_along_worst_axis_1e-16_ohm_m2": 5.2}, "ground_state": {"method": "r²SCAN", "program": "dft", "energy_above_hull_meV_per_atom": 1, "magnetic_order": "none"}, "notes_on_the_results": {"notes": ["The plasma frequency is 7.17 eV at 14° from the normal to the ab plane, 7.09 along b and 7.06 at 14° from a, with a root mean square of 7.11. On their own k-mesh, these sums have 1.18 states per eV and atom at the Fermi level.", "The resistivity times λ is 5.01 × 10⁻¹⁶ Ω m² at 7° from the normal to the ab plane, 5.05 along b and 5.20 at 7° from a, with a harmonic mean of 5.09.", "These figures aren't quite converged: between the two densest k-meshes that were used, the lowest, the middle and the highest plasma frequency differ by 0.45, 0.28 and 0.40 eV, and their root mean square by 5%.", "A check of the slopes at some points suggests that the interpolation makes the plasma frequency about 6% too low."]}, "run_times": {"this_property": ["r²SCAN single point with band energies, 23 runs (11 atoms, 336 k-points): from 9 s (bands at 152 k-points) to 52 s (bands at 833 k-points) on 16 vCPUs, summing to 9.1 min.", "BoltzTraP2, band interpolation and Boltzmann transport, 4 runs (11 atoms): from 4 s (12 bands, 152 irreducible k-points) to 49 s (14 bands, 2,974 irreducible k-points) on 4 vCPUs (Intel Xeon), summing to 71 s.", "BoltzTraP2, band interpolation and Boltzmann transport (11 atoms, 14 bands, 9,166 irreducible k-points): 3.9 min on 32 vCPUs (Intel Xeon).", "Together these used 4.6 vCPU-hours."]}}